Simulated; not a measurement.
{"formula": "NdPtIn", "space_group": "P-62m", "property": "relaxed structure and formation energy", "method": {"name": "r²SCAN", "program": "our DFT code", "known_error": "On compounds of trivalent lanthanides with 4f in the core in our tests, it missed measured volumes by 1.5% and five formation enthalpies by 0.1 eV per atom on average. Its competing phases and elements may have used one too. Put on one zero, their energies agreed within 0.13 meV per atom in nine of ten, but about one magnetic run in fifty ended in another state."}, "notes": ["A learned potential took the relaxation's first steps, and DFT finished it. No distortion of lower symmetry was looked for, except any that an order of spins or orbitals brings, so the crystal may be unstable against one.", "The values with spin–orbit coupling rest on a further run, with no atom moved. All the others leave it out. In our tests on six compounds, our DFT code and VASP differed by 0.01 eV per atom on average in the coupling's effect on the formation energy. The coupling's change in the states at the Fermi level is from a coarse mesh of k-points, which in our tests left it up to 0.06 per eV per atom off.", "The hull is built from a list of measured and predicted phases of these elements, in the same method. Most of those were relaxed by a learned potential and then loosely by DFT, which in a few left the potential's cell as it was.", "The states at the Fermi level are averaged over about 0.1 eV.", "A label such as Pt1 counts that element's sites, in the structure's order.", "The formation energy is relative to double hcp Nd, fcc Pt and tetragonal In.", "Nd is calculated as trivalent, with its 4f electrons held in the core, so their moment and levels are left out. Its PAW file is pslibrary's, regenerated with an added f projector that was set by agreement with VASP.", "Holding 4f in the core leaves false steps in formation energy from one lanthanide to the next. The energy above the hull mostly cancels these steps. A frozen 4f shell overstates the lanthanides' contraction. In our r²SCAN tests against measured cells, insulators' volumes were typically 2% too large with Pr or Nd and 1 to 2% too small with Dy to Tm, against 0.5% too large with Y, La or Lu.", "Its values with spin–orbit coupling are our DFT code's without it, plus the changes that VASP finds in r²SCAN, since our DFT code can't add it with our PAW files that hold 4f electrons in the core."], "caution": "Some of these results are doubtful; see the notes after them.", "structure": {"cell": {"a": 7.695, "c": 4.044}, "sites": [["Nd", "3f", 0.4113, 0, 0], ["Pt", "1a", 0, 0, 0], ["Pt", "2d", "1/3", "2/3", 0.5], ["In", "3g", 0.7483, 0, 0.5]], "relaxed_in": "r²SCAN", "before_relaxation": {"source": "a calculated one from the Materials Project", "space_group": "P-62m", "cell": {"a": 7.761, "c": 3.984}, "sites": [["Nd", "3f", 0.4103, 0, 0], ["Pt", "1a", 0, 0, 0], ["Pt", "2d", "1/3", "2/3", 0.5], ["In", "3g", 0.7459, 0, 0.5]]}}, "values": {"formation_energy_eV_per_atom": -1.087, "energy_above_hull_meV_per_atom": 0, "band_gap_eV": 0.0, "states_at_fermi_level_per_eV_per_atom": 0.82, "unenhanced_sommerfeld_coefficient_mJ_per_K2_per_mol_of_atoms": 1.93, "density_g_per_cm3": 10.91, "volume_Å3_per_atom": 23.05, "magnetic_order_without_4f_moments": "none", "formation_energy_with_spin_orbit_eV_per_atom": -1.075, "band_gap_with_spin_orbit_eV": 0.0, "states_at_fermi_level_with_spin_orbit_per_eV_per_atom": 0.75, "dimensions_of_bonding": 3, "is_polar": false, "nearest_neighbours_Å": {"Pt–In": 2.8, "Nd–Pt": 3.08}, "neighbours": {"Nd": "5 Pt (4 at 3.08 and 1 at 3.16 Å) and 6 In (2 at 3.29 and 4 at 3.42 Å)", "Pt1": "6 In at 2.80 Å and 3 Nd at 3.16 Å", "Pt2": "3 In at 2.93 Å and 6 Nd at 3.08 Å", "In": "4 Pt (2 at 2.80 and 2 at 2.93 Å), 6 Nd (2 at 3.29 and 4 at 3.42 Å) and 2 In at 3.35 Å"}, "lowest_mixture_of_other_formulas": [{"formula": "Nd2Pt2In", "space_group": "P4/mbm", "share_of_atoms": 0.556, "formation_energy_eV_per_atom": -1.121, "structure_is_by_analogy": true}, {"formula": "NdPtIn2", "space_group": "Cmcm", "share_of_atoms": 0.444, "formation_energy_eV_per_atom": -0.889, "structure_is_from": "Alexandria"}], "energy_above_that_mixture_meV_per_atom": -69}, "notes_on_the_results": {"notes": ["Learned potentials relaxed some other structures of this formula and put them higher, and DFT didn't calculate them, so one may still be lower. The nearest is in space group Pnma, and is estimated to lie about 30 meV per atom higher.", "The relaxed crystal is itself among the listed phases, one from the Materials Project, and the Materials Project or the COD lists a sample in its space group.", "No lower state came from starting with parallel or opposed spins."]}, "run_times": {"relaxation_and_ground_state": ["The learned potential PET-OMat, first guess at the structure, which DFT may not use (9 atoms): 10 s on 4 vCPUs (AMD EPYC).", "Our DFT code, r²SCAN single point, 10 runs (9 atoms): from 12 s (250 k-points, light settings) to 34 s (225 k-points, spin-polarised, light settings) on 4 vCPUs (AMD EPYC), summing to 3.4 min.", "Our DFT code, r²SCAN single point, 4 runs (18 atoms, spin-polarised, light settings): from 23 s (5×5×5 k-mesh) to 37 s (180 k-points) on 16 vCPUs, summing to 2.0 min.", "Our DFT code, r²SCAN relaxation (9 atoms, 250 k-points, 5 steps): 28 s on 4 vCPUs (AMD EPYC).", "Our DFT code, r²SCAN single point with band energies (9 atoms, 250 k-points, bands at 120 k-points): 12 s on 16 vCPUs (AMD EPYC)."]}}